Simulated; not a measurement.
{"formula": "Nd3Au3Bi4", "space_group": "I-43d", "property": "surface energy and band edges", "of": {"face": "(1 1 0)", "terminations": ["NdAu, with Bi at 0.38 Å beneath it as cut", "2 Bi, with NdAu at 0.90 Å beneath it as cut"]}, "method": {"name": "r²SCAN+rVV10 on a slab, with HSE06 for the band edges that are marked so", "program": "our DFT code", "known_error": "In our tests on ten faces, ionisation energies were on average 0.4 eV off in HSE06 and 0.8 in r²SCAN, and up to 1.1 and 1.7 too low (MgO), and seven faces' affinities 0.3 and 0.4 eV off on average, and up to 0.9 and 1.2; the surface energy is untested."}, "notes": ["The band edges given are the crystal's own.", "The surface stress is rough: in our test on one face of a metal, it went from 0.8 to 1.9 N/m with the mesh and the thickness.", "The cut breaks 16.3 Nd–Bi (3.48 to 3.59 Å), 6.8 Au–Bi (2.88 Å) and 5.4 Nd–Au (3.13 Å) bonds per nm², for the two new faces together.", "The slab's two sides differ, so its energy and stress are their means, and any pair of numbers is in the order of the terminations.", "The band edges leave out the 4f levels of Nd, which may really lie in the gap and set the ionisation energy or the affinity.", "The slab is bare and stoichiometric. A learned potential (PET-OMat) chose its cut and starting positions, from which r²SCAN+rVV10 relaxed it, with its middle held. A reconstruction may have been missed.", "The remaining notes are on the crystal's structure and ground state.", "Nd is calculated as trivalent, with its 4f electrons held in the core, so their moment and levels are left out. Its PAW file is pslibrary's, regenerated with an added f projector that was set by agreement with VASP.", "Without spin–orbit coupling, the gap in r²SCAN+rVV10 of a compound of Pb, Bi or Po can be far wider than the real one, as it is in PbTe and Bi₂Te₃."], "caution": "Some of these results are doubtful; see the notes after them.", "values": {"mean_surface_energy_J_per_m2": 1.08, "ionisation_energy_eV": [4.3, 4.8], "electron_affinity_eV": [3.71, 4.22], "ionisation_energy_hse06_eV": [4.26, 4.88], "electron_affinity_hse06_eV": [3.5, 4.12], "work_function_eV": [4.0, 4.5], "mean_tensile_surface_stress_averaged_over_directions_N_per_m": 1.0, "outer_atoms_move_out_from_slab_middle_A": [{"Au": 0.2, "Nd": -0.43}, {"Bi": 0.27}]}, "structure": {"cell": {"a": 10.212}, "sites": [["Nd", "12a", 0.375, 0, 0.25], ["Au", "12b", 0.875, 0, 0.25], ["Bi", "16c", 0.0887, 0.0887, 0.0887]], "relaxed_in": "r²SCAN+rVV10", "starting_structure": "a calculated one from the Materials Project", "slab": {"atoms": 60, "thickness_A": 21.7, "surface_cell": {"a": 8.84, "b": 8.84, "gamma": 109.5}}}, "ground_state": {"method": "r²SCAN+rVV10", "program": "our DFT code", "energy_above_hull_meV_per_atom": 0, "magnetic_order_without_4f_moments": "none"}, "notes_on_the_results": {"notes": ["Relaxing forms new Bi–Bi bonds of 3.08 Å.", "It moves Bi atoms by up to 1.3 Å, so the values are of a face that has rearranged, and may no longer end as it was cut.", "The slab has no gap, because its faces have states of their own or charge passes between them. Moments or a larger reconstruction could open a gap and lower the energy.", "HSE06 was run on a mesh that is coarse for a slab with no gap, so its band edges are less sure.", "Spin–orbit coupling is left out, which can narrow the gap, and move a band edge by up to about 1 eV if that has Au or Bi character.", "Another cut of this face gives 1.09 J/m².", "The remaining notes are on the crystal's structure and ground state.", "A further run in VASP shows that spin–orbit coupling may open, close or invert a gap in the ground state."]}, "run_times": {"this_property": ["The learned potential PET-OMat, first guess at the structure, which DFT may not use (20 atoms): 7 s on 4 vCPUs (AMD EPYC).", "The learned potential PET-OMat, screening and relaxations of candidate slabs, 3 runs (at most 128 atoms): from 55 s (1 face) to 4.2 min (8 faces) on 16 vCPUs, summing to 6.1 min.", "Our DFT code, r²SCAN+rVV10 single point, 30 runs: from 16 s (40 atoms, 4 k-points, cell with vacuum) to 14 min (100 atoms, 28 k-points, cell with vacuum) on 16 vCPUs, summing to 2.1 h.", "Our DFT code, r²SCAN+rVV10 single point, 2 runs (20 atoms): 1.9 min (63 k-points) and 2.4 min (80 k-points) on 4 vCPUs (Intel Xeon).", "Our DFT code, r²SCAN+rVV10 relaxation in a fixed cell, 18 runs (cell with vacuum): from 62 s (40 atoms, 9 k-points, 7 steps) to 16 min (60 atoms, 25 k-points, 6 steps) on 16 vCPUs, summing to 88 min.", "Our DFT code, HSE06 single point with band energies (20 atoms, 3×3×3 k-mesh, bands at 3 k-points): 2.8 min on 16 vCPUs (AMD EPYC).", "Our DFT code, r²SCAN+rVV10 single point with band energies, 2 runs (20 atoms, bands at 1 k-point): 26 s (3×3×3 k-mesh) and 34 s (32 k-points) on 4 vCPUs (Intel Xeon).", "Our DFT code, r²SCAN+rVV10 single point with band energies (60 atoms, 49 k-points, bands at 20 k-points, cell with vacuum): 7.1 min on 16 vCPUs (Intel Xeon).", "Our DFT code, HSE06 single point, 5 runs (cell with vacuum): from 38 min (40 atoms, 9 k-points) to 87 min (60 atoms, 6 k-points) on 32 vCPUs (Intel Xeon), summing to 5.0 h.", "Our DFT code, HSE06 single point (40 atoms, 4 k-points, cell with vacuum): 1.7 h on 16 vCPUs (Intel Xeon).", "Together these used 251 vCPU-hours.", "These runs were for 6 cuts of its faces together."]}}